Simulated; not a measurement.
{"formula": "Cs2InAs", "space_group": "Amm2", "property": "band gap", "method": {"name": "HSE06, without phonons or spin–orbit coupling, but for the values that name the coupling", "program": "dft", "known_error": "In our tests on 27 semiconductors to which it gave under 1 eV, HSE06 missed the measured gap by 0.2 eV on average."}, "notes": ["HSE06's band edges were sought on its k-mesh, at points where the ground state's bands lie at or near their edges, and where its own levels pointed to a narrower gap. So a place that symmetry doesn't fix is usually taken from those bands, and is only rough.", "Coordinates of k are in the reciprocal axes of the conventional cell."], "values": {"band_gap_eV": 0.67, "gap_type": "direct", "valence_top_at": "near k = (0, 0.54, 0)", "conduction_bottom_at": "near k = (0, 0.54, 0)", "least_direct_gap_eV": 0.67, "band_gap_with_spin_orbit_eV": 0.63}, "structure": {"cell": {"a": 4.306, "b": 5.7, "c": 13.902}, "sites": [["Cs", "2a", 0, 0, 0], ["Cs", "2b", 0.5, 0, 0.3058], ["In", "2a", 0, 0, 0.6968], ["As", "2b", 0.5, 0, 0.5796]], "relaxed_in": "r²SCAN+rVV10", "starting_structure": "a calculated one from the Alexandria database"}, "ground_state": {"method": "r²SCAN+rVV10", "program": "dft", "energy_above_hull_meV_per_atom": 85, "band_gap_eV": 0.4, "magnetic_order": "none"}, "notes_on_the_results": {"notes": ["The gap with spin–orbit coupling is HSE06's, less the 0.04 eV that the coupling takes from the gap in r²SCAN on this structure."]}, "run_times": {"this_property": ["HSE06 single point with band energies (4 atoms, 96 k-points, bands at 2 k-points): 17 s on 16 vCPUs (Intel Xeon).", "r²SCAN single point, 2 runs (4 atoms): 8 s (48 k-points) and 13 s (240 k-points) on 4 vCPUs (Intel Xeon).", "r²SCAN single point with band energies, 3 runs (4 atoms, 144 k-points): from 6 s (bands at 11 k-points) to 20 s (bands at 41 k-points) on 4 vCPUs, summing to 39 s.", "r²SCAN+SOC single point with band energies (4 atoms, 96 k-points, with a search for the band edges over many further k-points): 25 s on 16 vCPUs (Intel Xeon).", "Together these used 15 vCPU-minutes.", "Of these, the runs added for a study of the band edges with spin–orbit coupling (methods run: r²SCAN, r²SCAN+SOC) used 11 vCPU-minutes.", "A calculation may also rest on runs that weren't added for it."]}}